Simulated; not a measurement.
{"step": "TaH* + H* → Ta* + H2*", "face": "TaSi₂(10-12)", "about": "Part of a network of reactions for the thermal atomic layer deposition of TaSi2 on itself. The slab was cut from the crystal at rev-vdW-DF2's lattice (a = 4.800, c = 6.586 Å), and is 7.6 Å thick, with its lowest 52% of atoms held and Si outermost. In rev-vdW-DF2 it had the lowest surface energy of 24 endings of 6 low-index faces that aren't polar, each in its smallest cell, at chemical potentials midway between those of the film's equilibria with its two neighbouring solids. In rev-vdW-DF2's tests of this slab with Cl, CO and an adatom, a finer k-mesh than the energies' moved an energy of adsorption by up to 0.009 eV (0.6%), a wider cell (where the site was the same) by 0.01 eV (0.7%), and more held layers by 0.06 eV (3.8%), where the percentages are of those energies' mean size.", "method": "Plane-wave PAW DFT in our DFT code. rev-vdW-DF2 made the structures and vibrations, from starts that learned potentials proposed, and r²SCAN+rVV10, optB88-vdW and RPBE are single points on those structures. optB88-vdW is close kin to rev-vdW-DF2, so their agreement shows little, and RPBE has no dispersion, so it binds large fragments too weakly. A star marks what is adsorbed. Each fragment is alone in its cell on a clean face, where a film that grows is crowded and rough. Energies are electronic, with no zero-point energy unless they say so. The slab is Ta27Si60, with its lowest 45 atoms held, in a cell of 1.53 nm² by 22.5 Å, with a dipole correction. Its k-mesh is 2×2 shifted for structures and 3×3 shifted for energies, which are extrapolated from a Gaussian smearing of 0.2 eV. Each energy had a search for lower electronic states. rev-vdW-DF2's also tested for a magnet, and the other methods have spin only where it found one. Wavenumbers are with the slab held still, so by the reduced mass the stretch of a bond to one of its atoms is too low, by up to about half where that atom is much the lighter. Reactants and products are each at their lowest found, and apart, from runs that aren't among those timed here. For a metal complex that any cycle doses, a whole silane, H2, O2, O3 and N2O, that is only among the forms in which it lands from the gas. Atoms count as bonded within 1.22 times the sum of their covalent radii plus 0.1 Å, and hollows of different stacking aren't told apart.", "search": "The learned potential PET-MAD began 18 scans and 40 guesses with the bonds half made, and refined the lowest, which it also tried at 24 other places. Another learned potential climbed from 32 copies of the lowest tops. DFT tried 2 of the lowest paths, and a lower one may exist. Moves between sites and conformers are taken to be faster than the step. One calculator jumped between all these structures, which is the likely cause of any warning on its trajectory's energy.", "known_errors": ["Against 15 barriers of small molecules on Ru, Rh, Ir and NiAl, derived from measurements (three are those of functionals that match molecular beams, one of them RPBE), the mean absolute error was 0.41 eV (46% of the mean size) in rev-vdW-DF2, 0.50 (55%) in r²SCAN+rVV10, 0.35 (39%) in optB88-vdW and 0.16 (18%) in RPBE. On average rev-vdW-DF2 put the 7 from the gas 0.56 eV (77%) too low, the 5 splittings on the surface 0.29 eV (31%) too low and the 3 recombinations 0.28 eV (22%) too high. In rev-vdW-DF2, 29 differences between them of over 0.2 eV (0.87 on average) were 58% off, and 86% had the right sign. So rev-vdW-DF2 missed our pass mark (0.2 eV and 25%, with differences under 50% off and 85% right in sign). RPBE met it. Trends between faces are barely tested. No measured case had a halogen, a precursor or a large ligand, or was on Mo or a silicide.", "In all 26 whole reactions that were checked against tabulated enthalpies (of metal halides, carbonyls and RuO₄), all four methods put the way from the gaseous precursor to the film too far uphill, by a mean 1.6 to 1.9 eV a molecule (47% to 57% of the mean size). Their spread doesn't show this error, and how it's shared among the steps is unknown.", "A random 162 steps were searched again on PET-MAD alone, about three times as hard and from another seed. In rev-vdW-DF2 its top was over 0.1 eV lower (about 14% of a typical barrier) in 24, and that much higher in 11. Only 10 of the lower ones were converged saddles that lead to the products, and those were at most 0.5 eV lower.", "As a test of the program alone, VASP made r²SCAN+rVV10 single points on the same structures for 1099 steps of smaller fragments without spin. Its barriers differed from our DFT code's by a mean 0.004 eV (0.6% of their mean size), and by at most 0.03."], "outcome": "The top is a saddle that was converged on DFT's forces, with a negative curvature along its mode. DFT relaxations from its two sides gave the structures before and after it. Those could stop at 0.05 eV/Å, so either may be a shelf and no true minimum.", "top_above_the_reactants_eV": {"rev-vdW-DF2": 1.15, "r²SCAN+rVV10": 1.29, "optB88-vdW": 1.22, "RPBE": 0.98, "range": "0.31 eV, 27% of their mean size (0.14 eV without RPBE)"}, "reaction_energy_eV": {"rev-vdW-DF2": 0.9, "r²SCAN+rVV10": 1.07, "optB88-vdW": 0.88, "RPBE": 0.56, "range": "0.51 eV, 60% of their mean size (0.19 eV without RPBE)", "signs": "agree"}, "rates": {"about": "By transition-state theory, at kT/h over the highest in free energy of the top and the two sides, with no tunnelling, diffusion or count of equivalent paths. Where two fragments meet, a constant is per site, and is to be multiplied by both coverages. The adsorbate's atoms vibrate harmonically on a rigid slab, with imaginary modes and those under 50 cm⁻¹ raised to that, which understates the entropy of what is loosely bound.", "°C": [200, 300, 400], "forward": {"rev-vdW-DF2_zero_point_change_to_the_top_eV": -0.05, "rev-vdW-DF2_prefactor_over_the_top_at_300_°C_per_s": "5.2e+12", "log10_rate_constant_per_s": {"rev-vdW-DF2": [0.9, 3.0, 4.5], "r²SCAN+rVV10": [-0.6, 1.8, 3.5], "optB88-vdW": [0.2, 2.5, 4.0], "RPBE": [2.8, 4.5, 5.8], "range": [3.4, 2.7, 2.3], "range_without_RPBE": [1.5, 1.2, 1.0]}}, "backward": {"rev-vdW-DF2_zero_point_change_to_the_top_eV": 0.02, "rev-vdW-DF2_prefactor_over_the_top_at_300_°C_per_s": "3.8e+09", "log10_rate_constant_per_s": {"rev-vdW-DF2": [6.9, 7.2, 7.4], "r²SCAN+rVV10": [7.2, 7.4, 7.6], "optB88-vdW": [6.0, 6.5, 6.8], "RPBE": [5.1, 5.7, 6.2], "range": [2.1, 1.7, 1.4], "range_without_RPBE": [1.2, 0.9, 0.8]}}}, "in_rev-vdW-DF2": {"apart": {"TaH*": "Ta to 3 Si and 3 Ta; H to 1 Ta", "H*": "H to 1 Si and 1 Ta", "Ta*": "Ta to 5 Si and 2 Ta", "H2*": "no bond to the slab"}, "along_the_path": {"before": {"eV_against_the_top_on_the_structures_mesh": -0.52, "parting_Ta1–H2_Å": 1.91, "forming_H2–H3_Å": 2.1, "bonded": "Ta to 5 Si and 2 Ta; H to 1 Ta; H to 1 Si and 1 Ta"}, "top": {"eV_against_the_top_on_the_structures_mesh": 0.0, "parting_Ta1–H2_Å": 2.46, "forming_H2–H3_Å": 1.0, "bonded": "Ta to 5 Si and 2 Ta; H to 1 Ta (×2)"}, "after": {"eV_against_the_top_on_the_structures_mesh": -0.07, "parting_Ta1–H2_Å": 3.15, "forming_H2–H3_Å": 0.84, "bonded": "Ta to 5 Si and 2 Ta; H to 1 Ta (×2)"}}, "at_the_top": {"bonds_to_the_slab_Å": {"Ta1–Si(s)": [2.45, 2.52, 2.6, 2.66, 2.79], "Ta1–Ta(s)": [2.84, 3.26], "H2–Ta(s)": [1.9], "H3–Ta(s)": [1.9]}, "own_bonds_Å": {"H2–H3": 1.0}, "bader_charge_e": 0.3, "bader_charges_e": {"Ta1": 0.64, "H2": -0.18, "H3": -0.16}, "work_function_eV": {"clean": 4.94, "with_it": 4.49}, "d_band_centre_of_the_bonded_atoms_when_clean_eV": 0.62, "largest_move_of_a_slab_atom_Å": 0.43, "wavenumbers_cm-1": "118i 127 156 265 447 583 684 1544 1625", "structure_Å": "Ta1 0.00 0.00 0.76; H2 0.62 2.33 1.26; H3 1.08 3.18 1.01; Si(s) -0.30 -0.10 -1.67; Ta(s) 0.50 2.43 -0.64; Ta(s) -2.71 -1.02 -0.74; Si(s) 1.58 -1.59 -0.68; Si(s) 2.42 0.65 0.07; Si(s) -0.79 -2.58 0.03; Si(s) -2.02 1.37 0.13"}}, "notes_on_the_results": {"doubts": ["TaH* moves an atom of the slab by 1.32 Å, so it doesn't simply lie on the face as that was cut."]}, "run_times": ["a search for a fragment's poses with the learned potential PET-MAD (89 atoms): 155 s on 16 vCPUs (AMD EPYC).", "a search for a step's saddles with the learned potential PET-MAD (90 atoms): 1,369 s on 16 vCPUs (AMD EPYC).", "rev-vdW-DF2 search for a saddle and its ends in our DFT code, with the learned potential PET-MAD choosing the steps (90 atoms): 655 s on 16 vCPUs (AMD EPYC).", "rev-vdW-DF2 relaxation of a slab in our DFT code (87 atoms): 36 s on 16 vCPUs (AMD EPYC).", "rev-vdW-DF2 single point on a slab in our DFT code, with a search for lower electronic states, 3 runs (87 to 90 atoms): 24 to 340 s each on 16 vCPUs (AMD EPYC).", "r²SCAN+rVV10 single point on a slab in our DFT code, with a search for lower electronic states, 2 runs (87 to 90 atoms): 109 to 255 s each on 16 vCPUs (AMD EPYC).", "optB88-vdW single point on a slab in our DFT code, with a search for lower electronic states, 2 runs (87 to 90 atoms): 45 to 121 s each on 16 vCPUs (AMD EPYC, Intel Xeon).", "RPBE single point on a slab in our DFT code, with a search for lower electronic states, 2 runs (87 to 90 atoms): 39 to 61 s each on 16 vCPUs (AMD EPYC, Intel Xeon).", "searches for saddles and their ends with a learned potential, and not DFT (90 atoms): 9 s on one shared H100.", "rev-vdW-DF2 force constants of an adsorbate by finite differences in our DFT code (90 atoms): 734 s on 16 vCPUs (Intel Xeon)."]}